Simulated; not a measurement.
{"formula": "LiNb3O8", "space_group": "Cm", "property": "infrared spectrum", "method": {"name": "r²SCAN, from the harmonic vibrations at Γ and the Born charges", "program": "dft", "known_error": "In our tests of r²SCAN on 200 measured infrared and Raman lines of 41 crystals, half of the frequencies were within 1.6% and nine in ten within 7%, soft ones worst, but no intensity was compared with a measurement."}, "notes": ["By symmetry, the optical modes are 22A′ + 11A″, seen in both Raman and infrared spectra.", "Only a few kinds of bond are examined in naming a mode's motion, so it may also stretch others.", "The lines are at their harmonic, transverse frequencies. Stability away from Γ wasn't calculated. Intensities are areas, averaged over directions and for a mole of the formula as it's written. A relative one has the largest as 100. Brackets give the direction of the field that is absorbed. Only the main shares of the kinetic energy are given.", "The remaining notes are on the crystal's structure and ground state.", "The gap in r²SCAN is typically 20 to 30% too narrow, by our tests."], "structure": {"cell": {"a": 12.977, "b": 3.835, "c": 6.747, "beta": 107.84}, "sites": [["Li", "2a", 0, 0, 0], ["Nb", "2a", 0.0806, 0, 0.5609], ["Nb", "2a", 0.2819, 0, 0.0128], ["Nb", "2a", 0.3826, 0, 0.6104], ["O", "2a", 0.0473, 0, 0.2917], ["O", "2a", 0.1336, 0, 0.9101], ["O", "2a", 0.2365, 0, 0.6327], ["O", "2a", 0.3168, 0, 0.3038], ["O", "2a", 0.4239, 0, 0.9029], ["O", "2a", 0.5433, 0, 0.5917], ["O", "2a", 0.8038, 0, 0.9876], ["O", "2a", 0.9201, 0, 0.6017]], "relaxed_in": "r²SCAN", "starting_structure": "a calculated one from the Alexandria database"}, "values": {"infrared_active_lines": 33, "strongest_line_cm-1": 502, "its_intensity_km_per_mol": 4543, "total_intensity_km_per_mol": 20953, "highest_polar_longitudinal_frequency_cm-1": 1011, "lines": [{"frequency_cm-1": 72, "symmetry": "A″ (∥ b)", "relative_intensity": 0, "raman_active": true, "kinetic_energy": "Nb 91%"}, {"frequency_cm-1": 96, "symmetry": "A′ (⊥ b)", "relative_intensity": 2, "raman_active": true, "kinetic_energy": "Nb 74%, O 24%"}, {"frequency_cm-1": 135, "symmetry": "A″ (∥ b)", "relative_intensity": 2, "raman_active": true, "kinetic_energy": "Nb 93%"}, {"frequency_cm-1": 144, "symmetry": "A′ (⊥ b)", "relative_intensity": 3, "raman_active": true, "kinetic_energy": "O 82%, Nb 17%"}, {"frequency_cm-1": 152, "symmetry": "A′ (⊥ b)", "relative_intensity": 4, "raman_active": true, "kinetic_energy": "Nb 66%, O 30%"}, {"frequency_cm-1": 160, "symmetry": "A″ (∥ b)", "relative_intensity": 11, "raman_active": true, "kinetic_energy": "O 85%"}, {"frequency_cm-1": 182, "symmetry": "A′ (⊥ b)", "relative_intensity": 7, "raman_active": true, "kinetic_energy": "O 72%, Nb 26%"}, {"frequency_cm-1": 201, "symmetry": "A″ (∥ b)", "relative_intensity": 4, "raman_active": true, "kinetic_energy": "O 45%, Li 44%"}, {"frequency_cm-1": 205, "symmetry": "A″ (∥ b)", "relative_intensity": 49, "raman_active": true, "kinetic_energy": "O 84%"}, {"frequency_cm-1": 223, "symmetry": "A″ (∥ b)", "relative_intensity": 9, "raman_active": true, "kinetic_energy": "O 54%, Li 38%"}, {"frequency_cm-1": 228, "symmetry": "A′ (⊥ b)", "relative_intensity": 18, "raman_active": true, "kinetic_energy": "O 73%, Li 18%"}, {"frequency_cm-1": 232, "symmetry": "A′ (⊥ b)", "relative_intensity": 22, "raman_active": true, "kinetic_energy": "O 61%, Li 28%"}, {"frequency_cm-1": 267, "symmetry": "A′ (⊥ b)", "relative_intensity": 2, "raman_active": true, "kinetic_energy": "O 87%"}, {"frequency_cm-1": 269, "symmetry": "A″ (∥ b)", "relative_intensity": 6, "raman_active": true, "kinetic_energy": "O 94%"}, {"frequency_cm-1": 283, "symmetry": "A′ (⊥ b)", "relative_intensity": 7, "raman_active": true, "kinetic_energy": "O 48%, Nb 30%, Li 22%"}, {"frequency_cm-1": 305, "symmetry": "A′ (⊥ b)", "relative_intensity": 22, "raman_active": true, "kinetic_energy": "O 66%, Nb 30%"}, {"frequency_cm-1": 313, "symmetry": "A″ (∥ b)", "relative_intensity": 2, "raman_active": true, "kinetic_energy": "O 99%"}, {"frequency_cm-1": 332, "symmetry": "A′ (⊥ b)", "relative_intensity": 2, "raman_active": true, "kinetic_energy": "O 78%, Nb 22%"}, {"frequency_cm-1": 352, "symmetry": "A′ (⊥ b)", "relative_intensity": 0, "raman_active": true, "kinetic_energy": "O 57%, Nb 42%"}, {"frequency_cm-1": 371, "symmetry": "A′ (⊥ b)", "relative_intensity": 17, "raman_active": true, "kinetic_energy": "O 57%, Nb 32%"}, {"frequency_cm-1": 378, "symmetry": "A′ (⊥ b)", "relative_intensity": 45, "raman_active": true, "kinetic_energy": "O 81%"}, {"frequency_cm-1": 423, "symmetry": "A′ (⊥ b)", "relative_intensity": 0, "raman_active": true, "kinetic_energy": "O 74%, Li 17%"}, {"frequency_cm-1": 452, "symmetry": "A′ (⊥ b)", "relative_intensity": 0, "raman_active": true, "kinetic_energy": "O 73%"}, {"frequency_cm-1": 473, "symmetry": "A″ (∥ b)", "relative_intensity": 0, "raman_active": true, "kinetic_energy": "O 97%", "motion": "stretches Nb–O"}, {"frequency_cm-1": 496, "symmetry": "A′ (⊥ b)", "relative_intensity": 0, "raman_active": true, "kinetic_energy": "O 56%, Li 34%"}, {"frequency_cm-1": 502, "symmetry": "A″ (∥ b)", "relative_intensity": 100, "raman_active": true, "kinetic_energy": "O 96%", "motion": "stretches Nb–O"}, {"frequency_cm-1": 507, "symmetry": "A′ (⊥ b)", "relative_intensity": 3, "raman_active": true, "kinetic_energy": "O 64%, Li 28%"}, {"frequency_cm-1": 606, "symmetry": "A′ (⊥ b)", "relative_intensity": 66, "raman_active": true, "kinetic_energy": "O 87%", "motion": "stretches Nb–O"}, {"frequency_cm-1": 665, "symmetry": "A″ (∥ b)", "relative_intensity": 0, "raman_active": true, "kinetic_energy": "O 99%", "motion": "stretches Nb–O"}, {"frequency_cm-1": 689, "symmetry": "A′ (⊥ b)", "relative_intensity": 6, "raman_active": true, "kinetic_energy": "O 89%", "motion": "stretches Nb–O"}, {"frequency_cm-1": 781, "symmetry": "A′ (⊥ b)", "relative_intensity": 31, "raman_active": true, "kinetic_energy": "O 93%", "motion": "stretches Nb–O"}, {"frequency_cm-1": 858, "symmetry": "A′ (⊥ b)", "relative_intensity": 8, "raman_active": true, "kinetic_energy": "O 98%", "motion": "stretches Nb–O"}, {"frequency_cm-1": 963, "symmetry": "A′ (⊥ b)", "relative_intensity": 12, "raman_active": true, "kinetic_energy": "O 89%", "motion": "stretches Nb–O"}]}, "ground_state": {"method": "r²SCAN", "program": "dft", "energy_above_hull_meV_per_atom": 63, "magnetic_order": "none"}, "notes_on_the_results": {"notes": ["The Born charges, as means over directions and each element's atoms, are 1.28 for Li, 6.59 for Nb and −2.63 for O. A line's dipole needn't follow from the mean Born charges, since their principal values run from 0.97 to 1.55 for Li, from 4.19 to 8.62 for Nb and from −7.16 to −0.83 for O.", "The remaining notes are on the crystal's structure and ground state.", "The crystal lies 63 meV per atom above another structure of this formula, a measured one (COD 9015591) in space group P2_1/c."]}, "run_times": {"this_property": ["r²SCAN DFPT Γ-point phonons, permittivity and Born charges with their ground state (12 atoms, 108 k-points, further k-points of its own for the field's response): 56 s on 16 vCPUs (Intel Xeon)."]}}